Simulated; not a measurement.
{"property": "adsorption energy", "adsorbate": "COS", "adsorbate_name": "carbonyl sulfide", "adsorbate_formula": "COS", "surface": "TiN(111), with a full layer of NH in the places of the next N", "definition": "The energy of the slab with one adsorbate, less those of the relaxed clean slab and the free adsorbate, so that a negative one means binding. It has no zero-point, thermal or spin–orbit term.", "method": "Plane-wave PAW DFT, with a dipole correction and Gaussian smearing of 0.2 eV, extrapolated to none. r²SCAN+rVV10 relaxed the slabs at a cutoff of 570 eV with a shifted 2×2 mesh, and their energies are single points with a shifted 3×3 mesh. rev-vdW-DF2 and vdW-DF2 each relaxed the lowest structure and its references again, with no search of its own (so a looser form may be lower in it) and with the slab scaled to its own lattice, at 510 eV (570 for vdW-DF2). The free adsorbate is in a box, at Γ with 0.01 eV of smearing. The DFT code's cutoffs are the middle of a smooth edge, and its single points have its search for lower electronic states. The slab's runs have no spin.", "slab": "The slab was cut from the bulk crystal, with 7 atomic layers, of which 4 are Ti. The lowest 3 are held at the bulk's places. A held layer of O covers its back. Its cell has 48 Ti, 48 N, 12 H and 12 O, and one adsorbate on one side, which is 1.08 per nm².", "search": "The learned potential PET-MAD with D3 and another learned potential proposed poses from 208 starts and 24 further moves. DFT took a few steps in 10 trials, and went on to relax 5. The search was for the whole molecule, and didn't look for its reactions, whose products may lie much lower. Starts were put in contact, so a barrier may lie between the gas and a structure here.", "known_errors": "This sort of face wasn't checked against measurements. On others r²SCAN+rVV10 mostly bound small adsorbates too strongly, with mean errors of 23% for atoms, radicals and CO on bare metals, 31% for other molecules there and 41% on bare conducting compounds. Against the RPA on its own structures, on Cu, Ru, Mo and TiN, r²SCAN+rVV10 bound molecules more strongly by 0.42 eV on average (44%, in 38 cases), and atoms and radicals by 0.45 eV (12%, in 17). rev-vdW-DF2 did so by 21% and 13%. In 70 random cases, two searches that were at least as thorough as this one differed by over 0.05 eV in five (by up to 1.2 eV, or about 50%), and in a sixth only one of them found a minimum with the molecule whole. So a lower structure is missed in a few per cent or more. In 25 cases, 1.3 to 2 times the area moved the energy by 0.02 eV on average (1%), and 0.19 at most. On ten metallic faces two more held layers moved CO's and O's energies by 0.06 eV on average (2%), and by 0.13 at most.", "notes": ["The full, ordered layer is an idealised ending."], "adsorption_energy_eV": {"r²SCAN+rVV10": -0.23, "rev-vdW-DF2": -0.21, "vdW-DF2": -0.23}, "agreement": "The 3 functionals agree on the sign. They span 0.02 eV, or 9% of r²SCAN+rVV10's value.", "lower_product_from_another_start": {"about": "So in r²SCAN+rVV10 the whole adsorbate is at best metastable. The barrier to this wasn't calculated and may be high, and other products may lie lower.", "binding": "It has become CHNOS (with NH from the slab, bonded to the surface's Ti). Within the slab 3 Ti–N bonds opened.", "energy_from_the_same_zero_eV": {"r²SCAN+rVV10": -0.51, "rev-vdW-DF2": -0.44, "vdW-DF2": 0.01}}, "in_r²SCAN+rVV10": {"geometry": {"about": "A bond here is a distance within 0.4 Å of the sum of two covalent radii, or 0.3 Å with H.", "binding": "No atom of it is within bonding distance of the surface, and it has no ordinary hydrogen bond.", "pair_that_comes_nearest_to_a_bond_ang": {"adsorbate O to surface H": 2.41}, "height_of_its_lowest_O_over_the_outermost_N_ang": 3.16, "its_most_changed_bonds_free_and_adsorbed_ang": {"C–O": [[1.158, 1.159]], "S–C": [[1.557, 1.558]]}, "largest_move_in_the_slab_but_for_H_ang": {"Ti": 0.01}, "shortest_distance_to_its_periodic_images_ang": 7.88}, "parts_of_the_energy_eV": {"straining_the_slab": 0.0, "straining_the_adsorbate": 0.0, "joining_the_two_in_those_shapes": -0.23}, "rVV10's_term_within_the_whole_eV": -0.17, "bader_charges_e": {"net_on_the_adsorbate's_atoms": -0.01}, "dipole_of_the_free_adsorbate_debye": 0.8, "work_function_clean_and_covered_eV": [2.49, 2.5], "vibrations": {"about": "Harmonic and unscaled. The slab is fixed. Modes against the surface are rough, and those under 100 cm⁻¹ aren't listed.", "free_per_cm": [2116, 891, 528, 527], "adsorbed_per_cm": [2095, 886, 521, 506], "change_of_zero_point_energy_on_adsorption_eV": 0.01}, "structure": {"about": "In Å, from the slab's nearest atom, with z along the outward normal.", "cell_ang": [[10.347, 0.0, 0.0], [-5.174, 8.961, 0.0], [0.0, 0.0, 27.0]], "adsorbate": ["O -1.04 0.30 2.15", "C -1.22 1.44 2.26", "S -1.47 2.97 2.41"], "nearest_atoms_of_the_slab": ["H 0.00 0.00 0.00", "H -2.64 1.56 0.00", "H 0.00 3.06 0.00", "H -2.59 4.52 0.01", "H -2.57 -1.44 0.01", "N 0.01 0.05 -1.01", "N -2.58 1.55 -1.01", "N 0.01 3.05 -1.01", "N -2.58 4.54 -1.01", "N -2.58 -1.44 -1.01"]}}, "as_the_other_functionals_relaxed_it": {"rev-vdW-DF2": {"lattice_longer_by_percent": 0.1, "distance_from_its_O_to_H_ang": 2.42}, "vdW-DF2": {"lattice_longer_by_percent": 2.5, "distance_from_its_O_to_H_ang": 2.47}}, "orbital_levels_from_the_vacuum_eV": {"about": "An empty level within 1.2 eV of the vacuum is left out.", "r²SCAN+rVV10": {"free_adsorbate": {"highest_filled": -7.72, "lowest_empty": -1.66}}}, "runs_below": "They are those on the slab with its adsorbate, and any that ran out of memory. The references' had like inputs, and are left out with their warnings. The first steps were stopped after six on purpose, which the DFT code can call a failure.", "run_times": ["relaxations with a learned potential, and not DFT (123 atoms): 20 s on one shared H100.", "search for poses with the learned potential PET-MAD-S 1.6.0 and D3 (123 atoms): 1,000 s on 16 vCPUs (AMD EPYC).", "r²SCAN+rVV10 first steps from several poses in the DFT code, 3 runs (123 atoms): 883 to 999 s each on 8 vCPUs (Intel Xeon).", "r²SCAN+rVV10 relaxation, 4 runs (123 atoms): 56 to 194 s each on 8 vCPUs (AMD EPYC, Intel Xeon).", "r²SCAN+rVV10 forces at displaced structures, for vibrations, in the DFT code (123 atoms): 2,767 s on 8 vCPUs (Intel Xeon).", "run in the DFT code that needed more memory: 839 s on 8 vCPUs (Intel Xeon).", "r²SCAN+rVV10 single point (123 atoms): 872 s on 16 vCPUs (Intel Xeon).", "r²SCAN+rVV10 single point, 4 runs (123 atoms): 342 to 769 s each on 8 vCPUs (AMD EPYC, Intel Xeon).", "rev-vdW-DF2 relaxation, 2 runs (123 atoms): 202 to 498 s each on 8 vCPUs (Intel Xeon).", "rev-vdW-DF2 single point, 2 runs (123 atoms): 121 to 275 s each on 8 vCPUs (Intel Xeon).", "vdW-DF2 relaxation, 2 runs (123 atoms): 242 to 806 s each on 8 vCPUs (AMD EPYC, Intel Xeon).", "vdW-DF2 single point, 2 runs (123 atoms): 154 to 253 s each on 8 vCPUs (Intel Xeon)."]}